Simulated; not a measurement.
{"material": "amorphous Ge₁₈Si₁₂Te₇₀", "nominal_atomic_percent": {"Ge": 18.0, "Si": 12.0, "Te": 70.0}, "how_its_cells_were_made": "A learned potential (a NEP) cooled 6 melts of about 100 atoms (starting temperature 1200 K) at 0.7 K/ps, under 0.3 GPa, and another, PET-MAD, annealed them. VASP, in r²SCAN+rVV10 without spin, then relaxed each glass's atoms and volume at 0 K. The melts were cooled under a load, which was chosen to bring six trial glasses near their measured densities. So fast a quench leaves more disorder than a real glass has, and the composition may really crystallise or unmix.", "cell": "Number 3 of 6. One cell's values scatter about the glass's.", "atoms_in_the_cell": {"Ge": 18, "Si": 12, "Te": 70}, "structure": {"method": "A learned potential's quench, last relaxed in r²SCAN+rVV10 by our DFT code.", "cubic_cell_side_angstrom": 15.095, "positions_angstrom": {"Ge": [[5.53, 13.27, 13.6], [4.53, 4.46, 12.48], [10.68, 0.52, 3.96], [8.84, 12.44, 0.09], [7.18, 2.06, 12.88], [11.84, 1.72, 10.97], [7.14, 0.61, 3.55], [9.03, 3.84, 4.01], [7.88, 11.68, 10.21], [14.14, 14.91, 4.3], [9.11, 8.6, 13.04], [15.05, 10.37, 8.32], [0.16, 3.84, 12.93], [0.52, 5.02, 2.43], [14.66, 0.63, 8.42], [5.22, 1.73, 9.84], [12.36, 13.96, 13.31], [3.73, 6.53, 4.08]], "Si": [[10.15, 7.01, 5.53], [8.81, 8.25, 9.05], [1.94, 7.13, 12.34], [14.38, 3.86, 9.28], [4.39, 13.2, 4.81], [6.05, 12.01, 3.68], [13.73, 7.37, 7.27], [12.74, 11.09, 0.78], [12.94, 13.19, 1.79], [7.96, 5.31, 14.18], [3.91, 9.98, 6.28], [10.54, 9.58, 8.07]], "Te": [[11.27, 8.12, 14.47], [10.44, 10.04, 1.23], [0.41, 5.95, 8.4], [9.33, 2.88, 9.78], [6.5, 4.53, 4.59], [2.68, 11.24, 4.44], [12.31, 5.71, 5.99], [3.6, 7.52, 6.53], [6.66, 3.61, 0.5], [1.32, 2.83, 1.21], [7.03, 5.02, 11.8], [10.43, 4.8, 14.25], [5.57, 13.34, 7.07], [10.29, 14.23, 11.8], [2.87, 10.82, 11.26], [4.04, 7.89, 13.56], [4.18, 1.84, 12.28], [9.39, 2.91, 6.91], [14.24, 0.41, 12.4], [3.3, 3.98, 4.55], [10.53, 9.49, 5.55], [4.67, 10.9, 1.87], [2.73, 11.19, 8.17], [10.07, 0.24, 6.6], [3.03, 13.79, 14.18], [13.26, 11.52, 13.45], [0.1, 6.36, 13.84], [13.3, 7.8, 3.21], [9.34, 11.23, 12.49], [1.22, 2.25, 9.62], [12.9, 2.02, 3.86], [14.61, 9.6, 1.58], [6.12, 6.95, 3.18], [3.83, 5.43, 14.81], [3.34, 0.26, 4.05], [12.96, 2.49, 7.71], [0.75, 9.03, 11.24], [8.3, 6.49, 7.24], [9.66, 6.3, 3.16], [7.63, 0.67, 10.26], [8.24, 13.11, 3.07], [12.07, 13.17, 4.24], [6.4, 11.0, 14.68], [5.56, 3.99, 8.57], [5.13, 0.29, 1.82], [13.96, 2.74, 15.05], [7.31, 14.89, 14.54], [11.43, 14.76, 0.55], [15.0, 9.05, 5.96], [13.18, 12.39, 7.42], [0.6, 4.48, 4.96], [3.99, 0.6, 7.74], [10.18, 2.07, 13.22], [13.97, 13.75, 9.98], [8.75, 2.16, 1.86], [6.66, 9.34, 9.74], [9.82, 7.02, 11.04], [7.43, 7.65, 14.92], [2.09, 7.16, 2.15], [6.53, 2.07, 6.77], [13.17, 5.45, 1.64], [12.97, 4.31, 11.33], [0.23, 13.93, 2.15], [2.93, 5.44, 10.65], [0.63, 14.47, 6.35], [2.42, 11.14, 14.11], [5.59, 13.05, 10.99], [6.42, 10.54, 5.8], [10.56, 12.02, 8.61], [12.6, 8.55, 9.19]]}}, "density": {"method": "The volume that VASP's r²SCAN+rVV10 gave after the learned potential's quench.", "known_error": "It was about 4% under the measured density in 32 chalcogenide glasses and films.", "g_per_cm3": 5.11}, "thermal_conductivity": {"method": "Calculated by the harmonic theory of Allen and Feldman, in r²SCAN+rVV10 without spin, by our plane-wave PAW DFT code. That relaxed the cell's atoms again at its volume, to 0.003 eV/Å, and found its force constants by perturbation theory, at 300 eV and Γ. They were interpolated to 4×4×4 wavevectors, with the long-ranged forces of the Born charges. A mode's diffusivity sums its couplings to the others by the heat flux, and we gave that sum's delta function a Gaussian's standard deviation of 0.3 meV, which is four spacings of the lower half of the modes. The modes have Bose–Einstein statistics, and the structure is frozen at every temperature. Anharmonicity, the long free paths of sound waves, any electrons' heat and a film's interfaces are left out.", "known_error": "It usually reads low, and it failed its check on changes. For about 35 chalcogenide glasses and films at room temperature, it gave a median of about 0.75 of the measured value, and 0.6 to 1.15 for eight in ten. Most bulk selenides read about 0.7, as did Ge₂Sb₂Te₅, the best-measured film, while one laboratory's films and two Te-rich glasses mostly read high. It followed the changes among bulk Ge–Ga–Se glasses, but among like tellurides it did worse than assuming none. Other temperatures are unchecked, and many such glasses soften or crystallise below 600 K.", "at_300_k_w_per_m_k": 0.125, "along_x_y_and_z_at_300_k_w_per_m_k": [0.11, 0.125, 0.14], "by_temperature_w_per_m_k": {"100 K": 0.118, "150 K": 0.122, "200 K": 0.124, "250 K": 0.124, "300 K": 0.125, "400 K": 0.125, "500 K": 0.126, "600 K": 0.126}}, "dielectric_response": {"method": "Perturbation theory in r²SCAN+rVV10 by our DFT code, on one shifted k-point, with the ions' part from the harmonic modes at Γ. One soft mode can dominate that part in a cell.", "known_error": "These weren't checked against measurements, and defect levels in a quenched cell's gap can inflate them. In 99 chalcogenide cells the electronic constant was a median 6% above that of a method in VASP, and the static one 9%. In this cell, the program warned that the k-points may be too few for this response.", "electronic_dielectric_constant": 14.4, "static_dielectric_constant": 26.5, "mean_born_charges_e": {"Ge": 2.19, "Si": 1.89, "Te": -0.89}}, "run_times": ["r²SCAN+rVV10 relaxation, perturbation theory with a field and Allen–Feldman sums in our DFT code (100 atoms): 4,210 s on 16 vCPUs (AMD EPYC)."]}